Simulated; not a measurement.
{"material": "CuAu(101) on CaMoO₄(112) (scheelite structure)", "family": "metal films on oxides and halides", "design": {"metal": "CuAu(101)", "substrate": "CaMoO4(112)"}, "interface": "CuAu(101) on CaMoO₄(112) (scheelite structure)", "metal_structure": "L1₀", "model": "A clean film on a clean face, at 0 K. It is strained to a common cell with at least six of its atoms to a layer, and never to a smaller one or a multiple of that, even where the two lattices match, so it usually meets the face at many different sites. The work of adhesion is the work to part them, or twice the metal's surface energy if that is less. The contact angle follows from it by the Young–Dupré equation.", "method": "r²SCAN+rVV10 with PAW at 450 eV, in the DFT code. The learned potential PET-MAD searched for the face's reconstruction and the film's placing, and DFT relaxed the lowest that it found, with the ceramic's lower half held and the film's outer layers rigid. There is no dipole correction. Each material's crystal and surface energy, and an insulator's band edges, were calculated once beforehand, and aren't among this design's timed runs.", "check_against_measurements": {"summary": "The work of adhesion was compared with published wetting, mostly read at second hand (Harding 1970, Ogino 1973, Li 1992, Gladkikh 2015, and others). Nearly all is of liquid drops, whose works were divided by 0.78, the median ratio of the liquids' measured tensions to the calculated surface energies. On 46 pairs, changes were 0.73 J/m² off, against 0.84 for predicting none, but changes of substrate alone were no better than predicting none, and Fe, Co and Ni on silica came out about 1 J/m² too low. So the least change is supported only for a change of metal. A single contact angle, fitted to all pairs, does better, at 0.60. Pairs that reacted in the laboratory were left out, though some are allowed here, such as Ti on MgO. The angle was not scored, and the height and the barrier are unchecked. Three pairs that were found later, on Y₂O₃ and BaTiO₃, were missed by 0.4 to 0.6 J/m², and leave those figures nearly as they are. Only 16 of the listed crystals were compared, so the rest are unchecked, as are films of Sb, Bi and compounds.", "properties": {"work of adhesion": {"bar": "missed, with an error in a change of 0.73 J/m² where at most 0.45 was allowed, and 73% of signs right where 80% were needed", "least_change_taken_as_resolved": "0.8 J/m²"}}, "failed": {"a work of adhesion's change between two substrates": "an error in a change of 0.68 J/m², against a bar of 0.45 and 0.60 for predicting no change"}}, "warnings": ["There is no Hubbard U, and no spin unless the metal is a magnet, so electrons that pass to the oxide's cations are poorly described.", "The film is perfectly ordered, and none of its elements is let gather at a face. Its contact angle is only formal."], "work_of_adhesion_J_per_m2": 0.58, "work_to_part_J_per_m2": 0.58, "work_to_part_before_sides_relax_J_per_m2": 0.75, "work_to_part_by_PET_MAD_J_per_m2": 0.25, "given_back_as_sides_relax_J_per_m2": {"film": 0.07, "ceramic": 0.1}, "contact_angle_degrees": 126, "metal_surface_energy_J_per_m2": 1.41, "ceramic_surface_energy_mean_of_both_faces_J_per_m2": 0.8, "first_layer_above_highest_ceramic_atom_angstrom": 1.76, "first_layer_to_nearest_ceramic_atom": {"Au–O": {"least_angstrom": 2.44, "mean_angstrom": 3.07, "film_atoms": 8, "film_atoms_near_the_least": 3, "near_means_within_angstrom": 0.35}, "Au–Ca": {"least_angstrom": 3.31, "mean_angstrom": 3.99, "film_atoms": 8, "film_atoms_near_the_least": 3, "near_means_within_angstrom": 0.35}, "Au–Mo": {"least_angstrom": 3.7, "mean_angstrom": 4.17, "film_atoms": 8, "film_atoms_near_the_least": 3, "near_means_within_angstrom": 0.35}, "Cu–O": {"least_angstrom": 1.98, "mean_angstrom": 2.8, "film_atoms": 8, "film_atoms_near_the_least": 3, "near_means_within_angstrom": 0.35}, "Cu–Ca": {"least_angstrom": 3.51, "mean_angstrom": 3.95, "film_atoms": 8, "film_atoms_near_the_least": 4, "near_means_within_angstrom": 0.35}, "Cu–Mo": {"least_angstrom": 3.42, "mean_angstrom": 4.02, "film_atoms": 8, "film_atoms_near_the_least": 4, "near_means_within_angstrom": 0.35}}, "in_the_top_angstrom_of_a_cell_of_the_bare_face": "2 O", "area_angstrom2": 99.2, "film_principal_strains": [0.0326, -0.0693], "angle_as_laid_between_film_shortest_in_plane_bond_and_face_shortest_repeat_degrees": 20.0, "k_mesh": [3, 3, 1], "electron_barrier_with_HSE06_edges_eV": 1.0, "ceramic_HSE06_gap_on_its_mesh_eV": 4.86, "barrier_range_over_the_middle_atoms_eV": 0.6, "barrier_definition": "The bulk's HSE06 conduction edge, lined up on the electrostatic potential at the slab's middle atoms, less the slab's r²SCAN+rVV10 Fermi level. The range is the span of those atoms' line-ups. That span is between single sites of a thin, relaxed slab, and isn't the mean's error. In 173 test designs the innermost atoms alone moved the mean by at most about 0.25 eV.", "bulk_HSE06_and_r2SCAN_edges_seconds_on_16_CPUs": 61, "crystals": ["CaMoO₄ is indexed in I41/a, with a = 5.202 Å, c = 11.306 Å, as DFT relaxed it. It started from the Crystallography Open Database's entry 1570754, which PET-MAD relaxed first.", "CuAu is indexed in P4/mmm, with a = 2.845 Å, c = 3.533 Å, as DFT relaxed it. It started from the Crystallography Open Database's entry 9004223, which PET-MAD relaxed first."], "structure_relaxed_by_PET_MAD": {"cell_angstrom": [[-7.357, 6.744, 0.0], [-7.357, -6.744, 0.0], [0.0, 0.0, 29.149]], "elements": ["O", "O", "O", "O", "O", "O", "O", "O", "Ca", "Ca", "Ca", "Ca", "Mo", "Mo", "Mo", "Mo", "O", "O", "O", "O", "O", "O", "O", "O", "O", "O", "O", "O", "O", "O", "O", "O", "Ca", "Ca", "Ca", "Ca", "Mo", "Mo", "Mo", "Mo", "O", "O", "O", "O", "O", "O", "O", "O", "O", "O", "O", "O", "O", "O", "O", "O", "Ca", "Ca", "Ca", "Ca", "Mo", "Mo", "Mo", "Mo", "O", "O", "O", "O", "O", "O", "O", "O", "Cu", "Cu", "Cu", "Cu", "Cu", "Cu", "Cu", "Cu", "Au", "Au", "Au", "Au", "Au", "Au", "Au", "Au", "Cu", "Cu", "Cu", "Cu", "Cu", "Cu", "Cu", "Cu", "Au", "Au", "Au", "Au", "Au", "Au", "Au", "Au", "Cu", "Cu", "Cu", "Cu", "Cu", "Cu", "Cu", "Cu", "Au", "Au", "Au", "Au", "Au", "Au", "Au", "Au", "Cu", "Cu", "Cu", "Cu", "Cu", "Cu", "Cu", "Cu", "Au", "Au", "Au", "Au", "Au", "Au", "Au", "Au"], "positions_angstrom": [[-9.052, -0.825, 5.5], [-1.695, -0.825, 5.5], [-8.756, -4.53, 6.372], [-8.756, 2.214, 6.372], [-6.949, 4.402, 6.59], [-6.949, -2.342, 6.59], [-5.829, 1.802, 6.787], [-5.829, -4.943, 6.787], [-13.003, -0.516, 7.315], [-5.646, -0.516, 7.315], [-3.587, 2.626, 7.288], [-10.944, 2.626, 7.288], [-9.242, -0.638, 7.173], [-1.885, -0.638, 7.173], [-7.3, -3.962, 7.171], [-7.3, 2.782, 7.171], [-3.403, 0.334, 7.366], [-10.76, 0.334, 7.366], [-9.671, -2.236, 7.869], [-9.671, 4.508, 7.869], [-7.758, 0.045, 7.966], [-0.401, 0.045, 7.966], [-5.136, 4.104, 8.541], [-5.136, -2.64, 8.541], [-7.632, -3.972, 8.938], [-7.632, 2.772, 8.938], [-5.15, 0.11, 9.483], [-12.507, 0.11, 9.483], [-3.348, 2.328, 9.581], [-10.704, 2.328, 9.581], [-9.581, -0.264, 10.025], [-2.224, -0.264, 10.025], [-9.196, -2.646, 10.274], [-9.196, 4.098, 10.274], [-7.357, -6.019, 10.274], [-7.357, 0.726, 10.274], [-5.518, 4.098, 10.274], [-5.518, -2.646, 10.274], [-3.678, 0.726, 10.274], [-11.035, 0.726, 10.274], [-6.954, 5.095, 10.596], [-6.953, -1.641, 10.602], [-5.86, 2.524, 11.037], [-5.843, -4.236, 11.002], [-11.432, -2.036, 11.121], [-4.041, -2.053, 11.08], [-8.917, -4.663, 11.607], [-8.812, 2.087, 11.722], [-4.072, 0.713, 12.011], [-11.374, 0.73, 12.024], [-8.798, -1.957, 12.598], [-8.78, 4.782, 12.623], [-6.891, 0.305, 12.805], [-14.228, 0.338, 12.658], [-5.857, 4.532, 13.379], [-5.776, -2.269, 13.184], [-5.572, 2.191, 13.366], [-5.556, -4.562, 13.334], [-10.943, -1.366, 13.31], [-3.571, -1.379, 13.266], [-9.261, -4.65, 13.356], [-9.21, 2.047, 13.457], [-7.296, -1.335, 13.36], [-7.342, 5.532, 13.381], [-3.376, 3.068, 13.722], [-10.687, 3.017, 13.752], [-2.261, 0.473, 13.918], [-9.557, 0.421, 14.009], [-7.78, -4.095, 14.158], [-7.801, 2.627, 14.426], [-7.496, -1.296, 15.094], [-7.7, 5.866, 15.06], [-15.02, -4.19, 16.496], [-18.718, -0.851, 16.924], [-19.44, 3.371, 16.891], [-15.869, -0.115, 16.79], [-16.884, 4.144, 17.03], [-13.054, 0.894, 16.977], [-21.431, -1.586, 16.904], [-17.887, -5.074, 16.945], [-20.465, 0.946, 16.843], [-16.911, -2.586, 16.985], [-17.702, 1.601, 16.861], [-13.958, -1.761, 17.094], [-14.984, 2.495, 16.849], [-11.29, -0.86, 16.754], [-19.641, -3.334, 16.715], [-23.332, 0.088, 17.027], [-21.863, 0.429, 19.17], [-18.241, -2.974, 19.191], [-19.135, 1.249, 19.171], [-15.469, -2.122, 19.209], [-16.339, 2.118, 19.118], [-12.637, -1.242, 19.218], [-20.976, -3.796, 19.079], [-17.331, -7.196, 19.175], [-13.629, -3.811, 19.111], [-17.275, -0.405, 19.15], [-18.218, 3.764, 19.248], [-14.533, 0.403, 19.152], [-22.795, -2.088, 19.184], [-19.128, -5.46, 19.254], [-20.055, -1.273, 19.175], [-16.348, -4.622, 19.123], [-15.034, -4.073, 21.432], [-18.712, -0.701, 21.432], [-12.275, -3.23, 21.432], [-15.953, 0.142, 21.432], [-16.873, 4.357, 21.432], [-13.195, 0.985, 21.432], [-21.471, -1.544, 21.432], [-17.793, -4.916, 21.432], [-20.551, 0.985, 21.432], [-16.873, -2.387, 21.432], [-17.793, 1.828, 21.432], [-14.114, -1.544, 21.432], [-15.034, 2.671, 21.432], [-11.355, -0.701, 21.432], [-19.632, -3.23, 21.432], [-15.953, -6.602, 21.432], [-14.672, -5.732, 23.648], [-18.35, -2.36, 23.648], [-19.27, 1.856, 23.648], [-15.592, -1.516, 23.648], [-16.511, 2.699, 23.648], [-12.833, -0.674, 23.648], [-21.109, -3.203, 23.648], [-17.431, -6.575, 23.648], [-13.752, -3.203, 23.648], [-17.431, 0.17, 23.648], [-10.994, -2.36, 23.648], [-14.672, 1.013, 23.648], [-22.948, -1.516, 23.648], [-19.27, -4.889, 23.648], [-20.19, -0.674, 23.648], [-16.511, -4.046, 23.648]]}, "structure_relaxed_by_DFT": {"cell_angstrom": [[-7.357, 6.744, 0.0], [-7.357, -6.744, 0.0], [0.0, 0.0, 29.149]], "elements": ["O", "O", "O", "O", "O", "O", "O", "O", "Ca", "Ca", "Ca", "Ca", "Mo", "Mo", "Mo", "Mo", "O", "O", "O", "O", "O", "O", "O", "O", "O", "O", "O", "O", "O", "O", "O", "O", "Ca", "Ca", "Ca", "Ca", "Mo", "Mo", "Mo", "Mo", "O", "O", "O", "O", "O", "O", "O", "O", "O", "O", "O", "O", "O", "O", "O", "O", "Ca", "Ca", "Ca", "Ca", "Mo", "Mo", "Mo", "Mo", "O", "O", "O", "O", "O", "O", "O", "O", "Cu", "Cu", "Cu", "Cu", "Cu", "Cu", "Cu", "Cu", "Au", "Au", "Au", "Au", "Au", "Au", "Au", "Au", "Cu", "Cu", "Cu", "Cu", "Cu", "Cu", "Cu", "Cu", "Au", "Au", "Au", "Au", "Au", "Au", "Au", "Au", "Cu", "Cu", "Cu", "Cu", "Cu", "Cu", "Cu", "Cu", "Au", "Au", "Au", "Au", "Au", "Au", "Au", "Au", "Cu", "Cu", "Cu", "Cu", "Cu", "Cu", "Cu", "Cu", "Au", "Au", "Au", "Au", "Au", "Au", "Au", "Au"], "positions_angstrom": [[-9.052, -0.825, 5.5], [-1.695, -0.825, 5.5], [-8.756, -4.53, 6.372], [-8.756, 2.214, 6.372], [-6.949, 4.402, 6.59], [-6.949, -2.342, 6.59], [-5.829, 1.802, 6.787], [-5.829, -4.943, 6.787], [-13.003, -0.516, 7.315], [-5.646, -0.516, 7.315], [-3.587, 2.626, 7.288], [-10.944, 2.626, 7.288], [-9.242, -0.638, 7.173], [-1.885, -0.638, 7.173], [-7.3, -3.962, 7.171], [-7.3, 2.782, 7.171], [-3.403, 0.334, 7.366], [-10.76, 0.334, 7.366], [-9.671, -2.236, 7.869], [-9.671, 4.508, 7.869], [-7.758, 0.045, 7.966], [-0.401, 0.045, 7.966], [-5.136, 4.104, 8.541], [-5.136, -2.64, 8.541], [-7.632, -3.972, 8.938], [-7.632, 2.772, 8.938], [-5.15, 0.11, 9.483], [-12.507, 0.11, 9.483], [-3.348, 2.328, 9.581], [-10.704, 2.328, 9.581], [-9.581, -0.264, 10.025], [-2.224, -0.264, 10.025], [-9.196, -2.646, 10.274], [-9.196, 4.098, 10.274], [-7.357, -6.019, 10.274], [-7.357, 0.726, 10.274], [-5.518, 4.098, 10.274], [-5.518, -2.646, 10.274], [-3.678, 0.726, 10.274], [-11.035, 0.726, 10.274], [-6.963, 5.089, 10.581], [-6.963, -1.643, 10.577], [-5.84, 2.512, 11.006], [-5.829, -4.247, 10.968], [-11.435, -2.015, 11.103], [-4.042, -2.032, 11.06], [-8.923, -4.68, 11.542], [-8.815, 2.09, 11.628], [-4.061, 0.719, 12.007], [-11.37, 0.739, 12.016], [-8.834, -1.969, 12.522], [-8.799, 4.771, 12.588], [-6.881, 0.296, 12.705], [-14.208, 0.334, 12.573], [-5.858, 4.508, 13.279], [-5.791, -2.299, 13.076], [-5.577, 2.173, 13.379], [-5.554, -4.58, 13.347], [-10.946, -1.38, 13.354], [-3.581, -1.398, 13.302], [-9.261, -4.673, 13.296], [-9.209, 2.045, 13.371], [-7.306, -1.35, 13.248], [-7.33, 5.527, 13.298], [-3.374, 3.042, 13.676], [-10.69, 3.001, 13.685], [-2.2, 0.436, 13.846], [-9.51, 0.41, 13.91], [-7.783, -4.097, 14.074], [-7.801, 2.62, 14.331], [-7.498, -1.316, 14.971], [-7.598, 5.899, 14.975], [-15.081, -4.285, 16.42], [-18.72, -0.881, 16.743], [-19.402, 3.345, 16.672], [-15.854, -0.157, 16.655], [-16.901, 4.118, 16.826], [-13.072, 0.857, 16.789], [-21.357, -1.576, 16.736], [-17.864, -5.126, 16.704], [-20.441, 0.941, 16.692], [-16.923, -2.623, 16.858], [-17.681, 1.554, 16.798], [-13.976, -1.868, 16.967], [-14.983, 2.481, 16.786], [-11.324, -0.889, 16.602], [-19.637, -3.386, 16.684], [-23.353, -0.018, 16.913], [-21.82, 0.327, 19.001], [-18.204, -3.09, 19.066], [-19.133, 1.114, 19.041], [-15.456, -2.247, 19.068], [-16.304, 2.003, 19.02], [-12.604, -1.362, 19.06], [-20.957, -3.919, 19.003], [-17.328, -7.334, 19.042], [-13.594, -3.905, 18.937], [-17.246, -0.506, 18.968], [-18.19, 3.641, 19.056], [-14.495, 0.286, 18.968], [-22.768, -2.181, 18.977], [-19.096, -5.568, 19.052], [-20.027, -1.387, 19.007], [-16.332, -4.741, 18.93], [-15.046, -4.047, 21.251], [-18.724, -0.674, 21.251], [-12.287, -3.204, 21.251], [-15.966, 0.169, 21.251], [-16.885, 4.384, 21.251], [-13.207, 1.012, 21.251], [-21.483, -1.518, 21.251], [-17.805, -4.89, 21.251], [-20.564, 1.012, 21.251], [-16.885, -2.36, 21.251], [-17.805, 1.855, 21.251], [-14.126, -1.518, 21.251], [-15.046, 2.698, 21.251], [-11.368, -0.674, 21.251], [-19.644, -3.204, 21.251], [-15.966, -6.576, 21.251], [-14.684, -5.705, 23.467], [-18.363, -2.333, 23.467], [-19.282, 1.882, 23.467], [-15.604, -1.49, 23.467], [-16.524, 2.725, 23.467], [-12.845, -0.647, 23.467], [-21.122, -3.176, 23.467], [-17.443, -6.548, 23.467], [-13.765, -3.176, 23.467], [-17.443, 0.196, 23.467], [-11.006, -2.333, 23.467], [-14.684, 1.039, 23.467], [-22.961, -1.49, 23.467], [-19.282, -4.862, 23.467], [-20.202, -0.647, 23.467], [-16.524, -4.019, 23.467]]}, "run_times": ["search of a film's placings with PET-MAD (136 atoms): 210 s on 16 vCPUs (AMD EPYC).", "r²SCAN+rVV10 relaxation of a slab, 5 runs (64 to 136 atoms): 82 to 889 s each on 16 vCPUs (AMD EPYC, Intel Xeon).", "r²SCAN+rVV10 levels of a slab (136 atoms): 437 s on 16 vCPUs (AMD EPYC)."]}